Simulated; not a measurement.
{"formula": "KIO3", "space_group": "R3", "property": "elastic stiffness", "method": {"name": "r²SCAN, from the stresses under small strains with the atoms relaxed, at 0 K", "program": "dft", "known_error": "In our tests of r²SCAN on semiconductors and insulators without moments, the bulk modulus was typically 6% from the measured one (167 crystals), and the shear modulus 4%, mostly too high (57)."}, "notes": ["The values leave out spin–orbit coupling.", "The remaining notes are on the crystal's structure and ground state.", "The gap in r²SCAN is typically 20 to 30% too narrow, by our tests.", "With spin–orbit coupling a gap in r²SCAN is usually too narrow, so it needn't be nearer the real one than the gap without."], "caution": "Some of these results are doubtful; see the notes after them.", "structure": {"cell": {"a": 12.571, "c": 7.798}, "sites": [["K", "3a", 0, 0, 0], ["K", "9b", 0.0098, 0.5204, 0.0014], ["I", "3a", 0, 0, 0.5081], ["I", "9b", 0.157, 0.334, 0.8366], ["O", "9b", 0.0364, 0.8944, 0.6172], ["O", "9b", 0.0484, 0.7749, 0.9861], ["O", "9b", 0.0839, 0.4157, 0.5743], ["O", "9b", 0.1844, 0.0585, 0.2701]], "relaxed_in": "r²SCAN", "starting_structure": "a calculated one from the Materials Project"}, "values": {"bulk_modulus_GPa": null, "shear_modulus_GPa": null, "young_modulus_GPa": null, "poisson_ratio": null, "elastically_stable": null, "elastic_constants_GPa": null, "density_g_per_cm3": 4.0}, "measured": ["Measured on KIO3 (P1): density 3.89 g/cm³ (298 K).", "Measured on KIO3 (monoclinic): density 3.93 g/cm³ (305 K)."], "ground_state": {"method": "r²SCAN", "program": "dft", "energy_above_hull_meV_per_atom": 0, "magnetic_order": "none"}, "notes_on_the_results": {"notes": ["A strain of about 1% moves atoms by up to 0.37 Å, too far for the stresses to be taken as linear in it, so there are no reliable elastic constants. The crystal is very soft along that motion, or unstable. Atoms of the site O3, counting that element's sites in the structure's order, move furthest, one of them roughly along [1−11], under the strain ε₁ = +1% (x along a and y in the plane of a and b).", "A linear fit to the stresses all the same gives, in GPa, C₁₁ = 39.9, C₁₂ = 33.8, C₁₃ = 17.6, C₃₃ = 36.7, C₄₄ = 13.1, C₁₄ = 7.5, C₁₅ = −2.1 (atoms relaxed under strains of about 1%, x along a and y in the plane of a and b). By those the crystal would be mechanically unstable, but such a fit can't show that it is. These numbers may be far off, and don't count as results."]}, "run_times": {"this_property": ["r²SCAN relaxation in a fixed cell for the elastic constants, 4 runs (20 atoms, 4×4×4 k-mesh, 8 steps): 51 to 80 s each on 16 vCPUs (AMD EPYC), summing to 4.3 min."]}}